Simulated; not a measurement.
{"formula": "BaMgPt2Sn", "space_group": "I-4m2", "property": "electric field gradients and quadrupole couplings", "method": {"name": "r²SCAN", "program": "dft", "known_error": "These runs use's own PAW data, which differ from the ground state's."}, "notes": ["The gradients are for atoms at rest. Vzz is the tensor's principal value of largest size. A coupling is the size of eQVzz/h, for the isotope's tabulated quadrupole moment Q (Stone, IAEA, INDC(NDS)-0833, 2021).", "Spin–orbit coupling is left out, which can move the gradients at and beside Pt and Sn. In our tests it moved some heavy elements' by next to nothing, and Bi's in Bi₂Se₃ by over half.", "We haven't compared a gradient at Pt with measurement, so the known error doesn't cover it."], "caution": "Some of these results are doubtful; see the notes after them.", "values": {"sites": {"Ba": {"Vzz_1e21_V_per_m2": 10.0, "asymmetry": 0.0, "isotope": "137Ba", "quadrupole_coupling_size_MHz": 57.1, "highest_NQR_line_MHz": 28.5}, "Mg": {"Vzz_1e21_V_per_m2": 0.7, "asymmetry": 0.0, "isotope": "25Mg", "quadrupole_coupling_size_MHz": 3.37, "highest_NQR_line_MHz": 1.01}, "Pt": {"Vzz_1e21_V_per_m2": 22.5, "asymmetry": 0.73, "Vzz_axis": "at right angles to c"}, "Sn": {"Vzz_1e21_V_per_m2": -3.32, "asymmetry": 0.0}}}, "structure": {"cell": {"a": 4.469, "c": 11.712}, "sites": [["Ba", "2a", 0, 0, 0], ["Mg", "2c", 0, 0.5, 0.25], ["Pt", "4e", 0, 0, 0.3827], ["Sn", "2d", 0, 0.5, 0.75]], "relaxed_in": "r²SCAN", "starting_structure": "a calculated one from the Alexandria database"}, "ground_state": {"method": "r²SCAN", "program": "dft", "energy_above_hull_meV_per_atom": 95, "magnetic_order": "none"}, "notes_on_the_results": {"notes": ["By Löwdin's projections in the DFT code, Pt's d orbitals hold 9.21 electrons, and dxy + dx²−y² − (dxz + dyz)/2 − dz² is −0.10, with z along the axis of Vzz. These counts move charge from anions to cations, so they compare only between sites with like neighbours, and to about 0.03 electron. A positive imbalance makes Vzz more positive, but uneven p orbitals, which aren't counted, often outweigh it.", "The gradient at Pt is what is left of large parts that cancel.", "At Ba, Mg and Sn, a coarser mesh of k-points may change the gradient by up to a quarter, or by 0.04 × 10²¹ V/m² where it is small."]}, "run_times": {"this_property": ["r²SCAN single point with electric field gradients (5 atoms, 3,888 k-points): 66 s on 4 vCPUs (Intel Xeon).", "r²SCAN single point with electric field gradients on a coarser k-mesh as a check (5 atoms, 1,600 k-points): 33 s on 4 vCPUs (Intel Xeon).", "r²SCAN single point (5 atoms, 864 k-points): 16 s on 4 vCPUs (AMD EPYC).", "Together these used 7.7 vCPU-minutes."]}}